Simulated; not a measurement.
{"formula": "Y3CuSiS7", "space_group": "P6_3", "property": "doping limits", "method": {"name": "r²SCAN supercells of the charged native defects, at one k-point, corrected for their size, and set against HSE06's band edges", "program": "VASP 6.6.1, with our DFT code for the band edges and the permittivity, and pydefect 0.10.1 for the correction", "known_error": "Where two crystals' limits differed by 0.75 eV or more, the one with the lower value had reached the higher measured carrier density in 26 of 26 p-type pairs, mostly against three oxides, and 36 of 47 n-type ones, and in wide gaps the limits can be too hopeful by 0.7 eV or more."}, "notes": ["The limits are from vacancies of Y, Cu, Si and S; the vacancy of a whole SiS₄ ion; interstitial Y, Cu, Si and S; the antisites S on Y, S on Cu, S on Si, Y on S, Y on Cu, Cu on S, Si on Y, Si on Cu, Y on Si, Cu on Y, Cu on Si and Si on S. Net charges are in brackets, with any spin. With its electrons paired, each is taken at its usual charges, or, if it has none, at growing charges of both signs, up to one that is too great for it, and beyond 4 only as far as its ions' full charges lead. Unpaired electrons are tried where one of those states has a level for them. A listed state needn't be the defect's stable one anywhere in the gap, and at a high charge may include carriers that the host traps beside it. No molecular ion was calculated as an interstitial. The supercell has 48 atoms, and its images lie 9.9 Å apart. There, at one mean-value k-point, away from Γ, VASP relaxed 127 defect structures with PBEsol, and then, with r²SCAN, each defect's best at each charge that it held. A relaxation stops, often at its first step in the second functional, once it is predicted to gain under 4 meV more in the first or 8 meV in the second, and that gain is counted. One that runs out of steps may have up to 50 meV left. The size correction (after Kumagai and Oba) uses a static permittivity of 14.5 to 17.0 by axis.", "A limit is the Fermi level at which the first of these native defects costs nothing, and says nothing of whether a dopant dissolves or is shallow.", "Aligned by the mean electrostatic potential, HSE06's valence-band top lies 0.52 eV below r²SCAN's, and its conduction-band bottom 0.15 eV above r²SCAN's, whose gap is 2.08 eV with the supercell's settings. HSE06 can make a gap this wide too narrow, and both limits too hopeful. In our tests the limits were up to 0.7 eV too hopeful in main-group oxides and nitrides, and the gaps fell shortest in salts, while those of titanates and a tantalate were about right. The chemical potentials are bounded by the crystal's competing phases, calculated in our DFT code with r²SCAN at 0 K. Any lower form of its own formula is ignored.", "The remaining notes are on the crystal's structure and ground state.", "r²SCAN puts Cu's and Ag's filled d levels too high, so such a compound's gap is typically 0.6 to 1.1 eV too narrow, and can close."], "values": {"host_band_gap_eV": 2.75, "p_type_limit_above_valence_band_eV": 0.03, "n_type_limit_below_conduction_band_eV": 0.62, "growth_for_these_limits": "the best for each doping"}, "structure": {"cell": {"a": 9.887, "c": 5.704}, "sites": [["Y", "6c", 0.1291, 0.3574, 0], ["Cu", "2a", 0, 0, 0.4558], ["Si", "2b", "1/3", "2/3", 0.5892], ["S", "2b", "1/3", "2/3", 0.2209], ["S", "6c", 0.0941, 0.2565, 0.4713], ["S", "6c", 0.1072, 0.5835, 0.7375]], "relaxed_in": "r²SCAN", "starting_structure": "a calculated one from the Materials Project"}, "ground_state": {"method": "r²SCAN", "program": "our DFT code", "energy_above_hull_meV_per_atom": 0, "magnetic_order": "none"}, "notes_on_the_results": {"notes": ["p-type limit: 0.03 eV, counted from the valence-band top into the gap. With the Fermi level there, Si on Cu (3+) costs nothing. By HSE06's edges that is too near the edge to tell whether p-type doping is hindered. This is in the growth that favours p-type doping most, with chemical potentials, counted from the elements at 0 K, of −6.02 eV for Y, −0.57 eV for Cu, −2.62 eV for Si and 0.00 eV for S, in equilibrium with elemental S, solid Y₂S₃ (structure by analogy) and solid CuS from the Materials Project. The limit depends on how stable solid Y₂S₃ really is, for which only a predicted structure was used.", "In that growth, with the Fermi level at the valence-band top, the formation energies, in the order in which the donors would pin it, are −0.08 eV for Si on Cu (3+), 0.30 eV for the S vacancy (2+), 0.65 eV for Y on Cu (2+), 0.75 eV for S on Si (2+), 0.41 eV for interstitial Cu (+), 1.26 eV for Cu on S (3+), 1.72 eV for the SiS₄ vacancy (4+), 0.87 eV for Si on Cu (2+, spin 1/2), 2.56 eV for interstitial Si (4+), 4.09 eV for Y on S (6+, spin 1/2), 3.63 eV for Y on S (5+), 2.84 eV for interstitial Y (3+), 1.01 eV for S on Cu (+), 3.40 eV for interstitial Si (3+, spin 1/2), 4.72 eV for Y on S (4+, spin 1/2), 1.26 eV for S on Si (+, spin 1/2), 3.79 eV for the SiS₄ vacancy (3+, spin 1/2), 2.56 eV for Cu on S (2+, spin 1/2), 2.77 eV for Si on Y (2+, spin 1/2), 4.69 eV for Y on S (3+), 1.97 eV for S on Y (+), 4.16 eV for interstitial Y (2+, spin 1/2), 2.51 eV for Si on Y (+), 2.52 eV for Cu on S (+), 2.53 eV for the S vacancy (+, spin 1/2), 5.72 eV for Y on S (2+, spin 1/2), 3.11 eV for Y on Cu (+, spin 1/2) and 7.67 eV for Y on S (+, spin 1). Where a defect costs more at a greater charge, by these energies it never takes that charge with the Fermi level in the gap. Si on Cu (3+) has 3 S at 2.13 Å and 1 Cu at 2.30 Å, where Cu had 3 S at 2.22 Å, and lies 0.8 Å off the site.", "n-type limit: 0.62 eV, counted from the conduction-band bottom into the gap. With the Fermi level there, the Cu vacancy (−) costs nothing. This is in the growth that favours n-type doping most, with chemical potentials, counted from the elements at 0 K, of −4.35 eV for Y, 0.00 eV for Cu, −0.40 eV for Si and −1.12 eV for S, in equilibrium with elemental Cu, solid Cu₄Si from our own calculations and solid Y₂S₃ (structure by analogy).", "In that growth, with the Fermi level at the conduction-band bottom, the formation energies, in the order in which the acceptors would pin it, are −0.62 eV for the Cu vacancy (−), −1.20 eV for the Y vacancy (3−), −1.15 eV for Cu on Si (3−), −0.30 eV for Cu on Y (2−), −0.14 eV for the Si vacancy (4−), −0.05 eV for Cu on Si (2−, spin 1/2), 0.33 eV for the Y vacancy (2−, spin 1/2), 1.05 eV for the Si vacancy (3−, spin 1/2), 1.31 eV for S on Y (3−), 2.01 eV for S on Y (4−, spin 1/2), 2.53 eV for S on Y (5−), 1.75 eV for interstitial S (2−), 2.13 eV for S on Y (2−, spin 1/2), 2.52 eV for Si on S (2−), 3.97 eV for Cu on S (3−), 1.35 eV for Cu on Y (−, spin 1/2), 1.44 eV for Y on Si (−), 3.29 eV for Cu on S (2−, spin 1/2), 2.74 eV for interstitial S (−, spin 1/2), 2.97 eV for Cu on S (−), 8.93 eV for Y on S (3−), 3.00 eV for Si on S (−, spin 1/2), 3.49 eV for S on Y (−), 8.25 eV for Y on S (2−, spin 1/2) and 7.63 eV for Y on S (−). Where a defect costs more at a greater charge, by these energies it never takes that charge with the Fermi level in the gap. Around the Cu vacancy (−), its 3 nearest S (at first 2.22 Å away) move by under 0.05 Å on average.", "S on Y (3+), S on Y (2+), S on Cu (3+) and S on Cu (2+) are left out, since each doesn't hold that charge here, and takes electrons from the valence band or from distant atoms. The S vacancy (2−) and the S vacancy (−) are left out, since each doesn't hold that charge here, and gives electrons to the conduction band or to distant atoms. Whether a defect holds a charge was tested only in PBEsol or r²SCAN, so a state that is left out might be held with the Fermi level between r²SCAN's band edge and HSE06's. The p-type limit lies beyond r²SCAN's own band edge, so such a state could pin the Fermi level sooner. A hole or an electron in a wide orbital that is made of a band's own states is taken to move with that band's edge from r²SCAN to HSE06. The formation energies above include that change, which is 0.15 eV for the SiS₄ vacancy (3+, spin 1/2), 0.52 eV for Si on Y (2+, spin 1/2) and 0.15 eV for Y on S (2−, spin 1/2)."]}, "run_times": {"this_property": ["Our DFT code, r²SCAN single point (24 atoms, 36 k-points): 24 s on 4 vCPUs (Intel Xeon).", "Our DFT code, HSE06 single point with band energies (24 atoms, 36 k-points, bands at 2 k-points): 3.7 min on 16 vCPUs (Intel Xeon).", "Our DFT code, r²SCAN single point with band energies (24 atoms, 45 k-points, bands at 4 k-points): 35 s on 4 vCPUs (Intel Xeon).", "Our DFT code, r²SCAN DFPT Γ-point phonons, permittivity and Born charges with their ground state (24 atoms, 45 k-points, further k-points of its own for the field's response): 1.9 min on 16 vCPUs (AMD EPYC).", "pydefect, finite-size charge corrections, 181 runs: 2 to 6 s each on 4 vCPUs, summing to 9.2 min.", "Its runs, timed or not, include those on the perfect crystal, and any on an element, but not those behind its hull of competing phases."]}}